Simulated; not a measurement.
{"material": "amorphous Zr₆₇Si₃₃ oxynitride with 22% N", "nominal_atomic_percent": {"N": 14.15, "O": 50.16, "Si": 11.78, "Zr": 23.91}, "how_its_cells_were_made": "The learned potential PET-MAD-S 1.6 cooled 6 melts of about 99 atoms (starting temperature 3700 to 4300 K) at 82 to 95 K/ps, with its pressure corrected to DFT's, to 45% of their starting temperature, and then to 300 K in a few ps. VASP, in r²SCAN+rVV10 without spin, then relaxed each glass's atoms and volume at 0 K. Springs kept the hot anions from pairing. So fast a quench leaves more disorder than a real glass has, and the composition may really crystallise or unmix.", "cell": "Number 6 of 6. One cell's values scatter about the glass's.", "atoms_in_the_cell": {"N": 14, "O": 49, "Si": 12, "Zr": 23}, "structure": {"method": "A learned potential's quench, last relaxed in r²SCAN+rVV10 by our DFT code.", "cubic_cell_side_angstrom": 10.751, "positions_angstrom": {"N": [[0.29, 10.12, 0.33], [4.23, 8.73, 9.47], [5.0, 6.37, 8.77], [0.08, 4.73, 2.6], [3.38, 4.68, 6.85], [2.72, 0.3, 9.99], [1.46, 8.84, 8.7], [9.85, 0.62, 2.19], [9.15, 3.36, 0.96], [9.45, 5.24, 9.79], [7.91, 10.43, 10.55], [1.35, 6.23, 8.23], [8.85, 6.72, 6.9], [3.14, 1.69, 4.63]], "O": [[1.42, 6.72, 3.37], [5.55, 1.36, 4.12], [0.2, 0.52, 8.9], [5.18, 6.85, 5.91], [0.61, 8.92, 2.75], [6.76, 1.65, 1.03], [7.05, 4.52, 10.26], [8.13, 1.64, 3.66], [9.11, 2.23, 9.07], [4.91, 0.15, 6.44], [2.91, 8.48, 6.28], [7.06, 8.47, 5.68], [2.37, 4.43, 0.8], [6.84, 4.9, 7.2], [9.98, 10.18, 6.61], [6.44, 2.83, 8.75], [5.07, 10.3, 0.83], [3.87, 6.95, 3.79], [2.79, 4.55, 3.62], [0.83, 5.03, 5.31], [7.92, 2.13, 6.55], [6.53, 7.54, 0.2], [0.7, 2.29, 0.7], [4.02, 9.56, 3.71], [8.2, 5.87, 1.55], [1.08, 1.37, 6.57], [1.99, 0.31, 2.28], [1.54, 10.42, 4.81], [9.44, 6.9, 4.2], [8.59, 3.99, 4.36], [8.77, 8.24, 1.64], [0.38, 6.62, 0.45], [9.97, 3.84, 7.09], [8.87, 9.85, 4.21], [0.47, 2.2, 4.17], [6.48, 7.45, 2.86], [7.09, 10.29, 2.41], [5.3, 2.58, 6.37], [9.37, 8.67, 9.07], [4.05, 6.94, 0.6], [0.54, 8.24, 5.62], [4.09, 3.36, 9.61], [5.29, 4.46, 1.48], [4.01, 2.05, 1.23], [5.28, 0.6, 9.35], [1.31, 3.48, 9.25], [5.75, 4.37, 4.35], [6.85, 8.6, 8.55], [8.03, 0.02, 7.97]], "Si": [[8.03, 9.55, 9.12], [1.27, 5.11, 3.73], [4.25, 10.29, 10.05], [4.56, 1.39, 5.45], [7.42, 7.36, 1.55], [1.54, 1.31, 4.97], [1.25, 10.2, 9.72], [8.47, 0.13, 3.1], [6.69, 0.03, 0.89], [0.52, 10.36, 1.95], [5.07, 7.41, 10.16], [8.4, 4.76, 0.36]], "Zr": [[2.17, 8.46, 4.25], [0.35, 4.36, 0.33], [3.71, 5.47, 1.81], [9.2, 8.49, 5.59], [1.39, 4.42, 7.47], [9.73, 1.35, 7.34], [5.67, 3.02, 0.16], [4.98, 4.39, 8.1], [10.58, 7.12, 9.29], [6.95, 2.85, 4.84], [9.76, 2.85, 2.9], [2.52, 2.33, 10.56], [4.19, 5.25, 5.04], [9.53, 5.35, 5.53], [5.49, 8.24, 4.34], [10.3, 7.08, 2.29], [3.86, 0.71, 2.77], [8.29, 4.0, 8.41], [1.17, 9.81, 6.82], [9.69, 1.06, 10.74], [6.28, 1.06, 7.71], [6.77, 7.09, 7.25], [3.07, 7.49, 8.05]]}}, "density": {"method": "The volume that VASP's r²SCAN+rVV10 gave after the learned potential's quench.", "known_error": "It was 4% from the measured density (root mean square) in 45 oxide glasses and dense films.", "g_per_cm3": 4.56}, "thermal_conductivity": {"method": "Calculated by the harmonic theory of Allen and Feldman, in r²SCAN+rVV10 without spin, by our plane-wave PAW DFT code. That relaxed the cell's atoms again at its volume, to 0.003 eV/Å, and found its force constants by perturbation theory, at 500 eV and Γ. They were interpolated to 4×4×4 wavevectors, with the long-ranged forces of the Born charges. A mode's diffusivity sums its couplings to the others by the heat flux, and we gave that sum's delta function a Gaussian's standard deviation of 1.3 meV, which is four spacings of the lower half of the modes. The modes have Bose–Einstein statistics, and the structure is frozen at every temperature. Anharmonicity, the long free paths of sound waves, any electrons' heat and a film's interfaces are left out.", "known_error": "It usually reads low, and it failed its check on films. For about 55 bulk oxide glasses at room temperature, it gave a median 0.8 of the measured value, and 0.65 to 1.1 for eight in ten. About a quarter of those were measured as diffusivities, which we multiplied by our own heat capacities. For 19 oxide and nitride films the median was 0.8 too, but that range was 0.5 to 1.6, and it predicted the changes between one laboratory's films no better than assuming none. In–Zn and In–Ga–Zn oxides read 0.45 to 0.75, and no oxide of Hf or Zr could be checked. Other temperatures are nearly unchecked, and the cold values can be much lower still, as Si₃N₄'s was at 100 K.", "cautions": ["Some of these results are doubtful; see the notes after them."], "at_300_k_w_per_m_k": 0.898, "along_x_y_and_z_at_300_k_w_per_m_k": [0.974, 0.815, 0.904], "by_temperature_w_per_m_k": {"100 K": 0.436, "150 K": 0.612, "200 K": 0.739, "250 K": 0.831, "300 K": 0.898, "400 K": 0.983, "500 K": 1.03, "600 K": 1.06}, "notes_on_the_results": {"cautions": ["In this cell, some interpolated modes away from Γ are imaginary, and are left out."]}}, "dielectric_response": {"method": "Perturbation theory in r²SCAN+rVV10 by our DFT code, on a shifted 2×2×2 mesh, with the ions' part from the harmonic modes at Γ. One soft mode can dominate that part in a cell.", "known_error": "These weren't themselves checked against measurements. In 356 oxide cells both constants were a median 2% above those of a method in VASP, whose static constant erred by about 25% against measured oxides. That one was 1.6 to 1.8 times too high for five of nine films with much La or Zr, and only 0.4 to 0.6 of the four highest measured constants, those of Nb₂O₅, SrTa₂O₆, LaLuO₃ and a bismuth borate.", "electronic_dielectric_constant": 4.44, "static_dielectric_constant": 17.2, "mean_born_charges_e": {"N": -2.77, "O": -2.39, "Si": 3.59, "Zr": 4.9}}, "run_times": ["r²SCAN+rVV10 relaxation, perturbation theory with a field and Allen–Feldman sums in our DFT code (98 atoms): 454 s on 16 vCPUs (AMD EPYC)."]}